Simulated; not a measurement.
{"formula": "Ni3Pt2", "space_group": "Fdd2", "property": "magnetic ground state among collinear orders", "method": {"name": "r²SCAN", "program": "dft", "known_error": "On metals of V to Ni other than oxides and halides in our tests, it told rightly whether a magnet has a net moment or is an antiferromagnet in 82 of 96, made strong magnets' net moments 14% too large on average, and gave moments to 13 of 22 that have no magnetic order. Its competing phases and elements may have used any of our builds. Put on one zero, their energies agreed within 0.13 meV per atom in nine of ten, but about one magnetic run in fifty ended in another state."}, "notes": ["The moments are spins alone, and a site's is that within a sphere whose radius is about 0.4 of its atom's shortest bond.", "A label such as Ni1 counts that element's sites, in the structure's order.", "The values with spin–orbit coupling rest on a further run, with no atom moved and the spins started along c. All the others leave it out.", "Moments that are too large can reverse the polarisation's sign, as they do in iron.", "In our tests r²SCAN made most magnetic metals' net moments too large, a few by over half. A weak moment can be several times too large, and even a large one may not be real."], "caution": "Some of these results are doubtful; see the notes after them.", "values": {"magnetic_order": "ferromagnetic", "kind_of_order_is_decided_in_this_method": true, "net_moment_μB_per_formula_unit": 3.23, "magnetisation_T": 0.59, "site_moments_μB": {"Ni1": 0.91, "Ni2": 0.91, "Pt": 0.37}, "spin_polarisation_at_fermi_level_percent": -74, "with_spin_orbit": {"sizes_of_spin_moments_μB": {"Ni": 0.87, "Pt": 0.34}, "net_spin_moment_μB_per_formula_unit": 3.08}, "without_it_on_the_same_k_points": {"sizes_of_spin_moments_μB": {"Ni": 0.9, "Pt": 0.35}, "net_spin_moment_μB_per_formula_unit": 3.16}, "list_of_orders": [{"order": "parallel spins", "energy_meV_per_magnetic_atom": 0}, {"order": "spins opposed in none of the Ni1–Ni2 pairs at 2.48 Å, all of the Ni2–Pt pairs at 2.53 Å and half of the Ni2–Ni2 pairs at 2.56 Å (0.2 μB on only half of the Pt)", "energy_meV_per_magnetic_atom": 57}, {"order": "spins opposed in none of the Ni1–Ni2 pairs at 2.48 Å and all of the Ni2–Ni2 pairs at 2.56 Å (0.1 μB on Pt)", "energy_meV_per_magnetic_atom": 71}, {"order": "spins opposed in all of the Ni1–Ni2 pairs at 2.48 Å and all of the Ni2–Ni2 pairs at 2.56 Å (no moment on Pt)", "energy_meV_per_magnetic_atom": 85}]}, "structure": {"cell": {"a": 8.689, "b": 12.578, "c": 4.668}, "sites": [["Ni", "8a", 0, 0, 0], ["Ni", "16b", 0.0367, 0.0977, 0.4573], ["Pt", "16b", 0.0277, 0.1984, 0.9304]], "relaxed_in": "r²SCAN", "starting_structure": "a calculated one from the Alexandria database"}, "ground_state": {"method": "r²SCAN", "program": "dft", "energy_above_hull_meV_per_atom": 98}, "notes_on_the_results": {"notes": ["By their coarse meshes of k-points, the list's energies can be several meV off.", "The polarisation is averaged over about 0.1 eV, and is negative since it favours the minority spin.", "Another structure of this formula, one from Alexandria in space group P-1, lies 59 meV per atom below the crystal.", "This is the lowest state found from 11 collinear starts. The list's distances and energies, per Ni, are from rougher runs with fewer k-points, on the structure relaxed from parallel spins. With the two compared states relaxed and with the full k-points, the best other state (spins opposed in none of the Ni1–Ni2 pairs at 2.48 Å and half of Ni2–Ni2 at 2.56 Å) lies 38 meV per Ni higher. The list leaves out the state without moments, which lies at +142.", "The best other state has relaxed into a structure that differs from the ground state's by a strain of up to 3.0% and shifts of up to 0.37 Å. A start with parallel spins that is relaxed from there reaches no clearly lower form."]}}